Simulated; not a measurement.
{"material": "amorphous As₁₅Si₉Te₅₆S₂₀", "family": "selector and phase-change alloys", "design": {"base": "Te", "second": "Si", "second_percent": 9, "third": "As", "third_percent": 15, "fourth": "S", "fourth_percent": 20}, "nominal_atomic_percent": {"As": 15.0, "S": 20.0, "Si": 9.0, "Te": 56.0}, "method": "One cell of this glass, which learned potentials quenched from the melt and DFT then relaxed. One cell's values scatter about the glass's. The melts were cooled under a load, which was chosen to bring six trial glasses near their measured densities. So fast a quench leaves more disorder than a real glass has, and the composition may really crystallise or unmix. The cells were relaxed in r²SCAN+rVV10 at one k-point, without spin, first by VASP and then more tightly by our DFT code, which moved this cell's atoms by up to 0.62 Å. The density, the neighbours, the spectrum and HSE06's levels are our DFT code's, of the cells as it left them. The moduli, the formation energy and any dielectric constant are VASP's, of the cells as VASP had left them. A cell counts as relaxed if no force is over 0.15 eV/Å. A learned potential proposes how the ions follow a strain or a field, and directions in which it slides are pinned. That can leave one cell's modulus a fifth too high. The moduli are Voigt's averages, an upper bound. Neighbours are counted within 0.4 Å of the sum of their covalent radii but not across four-membered rings, and their means are over the atoms. The mean bond length averages each kind of bond's median. The formation energy is from the elements' crystals and molecules, whose runs had their own cutoff and k-meshes, with no correction. The electrons' responses are plain r²SCAN's. The spectrum is our DFT code's, of independent electrons on a 2×2×2 mesh, with the empty bands raised by HSE06's shift. Tauc's line is fitted where α is 100,000 to 400,000 per cm. The index is at 1550 nm, from that spectrum alone. The index leaves out the defects' absorption, below the Tauc gap or under 0.25 eV in r²SCAN. From that cut up to the foot of the range of Tauc's fit, or to 0.2 eV above the cut if that is higher, ε₂ is capped by a curve of Tauc's form, (1 − cut/E)², which is scaled to meet the spectrum there, so that ε₂ falls to zero with no step. That shape is a choice. The cut, and the share of ε₂ that the cap keeps, are the whole glass's. A nearly gapless cell's index can be a fifth from the others'. In plain r²SCAN this cell's gap is 0.64 eV at Γ, but 0.49 eV on the spectrum's mesh, so a gap at Γ overstates its band gap.", "check_against_measurements": {"summary": "Against measurements on chalcogenide films and glasses, this method's mean error, and its root-mean-square error in a change, were: density 3% low and 4% (32 cases, and 1 with no value); Young's modulus 14% low and 20% (32 cases); index 7% high and 11% (18 cases); dielectric constant κ 4% high and 24% (8 cases, and 2 with no value); Tauc gap 22% low and 29% (27 cases). Over amorphous materials of all sorts, they were 1% high and 2% for 50 bond lengths, and 1% high and 13% for 53 coordination numbers. Between like materials the Tauc gap did no better than predicting no change. There were too few cases to judge dielectric constant κ. No formation energy or thermal conductivity was compared. The check didn't have the cap on the spectrum, or our DFT code's relaxation, spectra and levels, so the errors with those are untested.", "properties": {"density": {"bar": "met", "least_change_taken_as_resolved": "10%"}, "Young's modulus": {"bar": "missed, with an error in a change of 20%, against a bar of 13% and 44% for predicting no change", "least_change_taken_as_resolved": "22%"}, "refractive index": {"bar": "missed, with an error in a change of 11%, against a bar of 3.5% and 22% for predicting no change", "least_change_taken_as_resolved": "13%"}, "mean bond length": {"bar": "missed, with an error in a change of 2.7% among films, against a bar of 2% and 22% for predicting no change", "least_change_taken_as_resolved": "4%"}, "mean coordination number": {"bar": "missed, with an error in a change of 13% (15% among films), against a bar of 10% and 69% for predicting no change", "least_change_taken_as_resolved": "17%"}}, "failed": {"Tauc gap, between like materials": "an error in a change of 29%, against a bar of 9% and 24% for predicting no change"}}, "atoms_in_the_cell": {"As": 16, "S": 20, "Si": 9, "Te": 57}, "density_g_per_cm3": 4.664, "youngs_modulus_gpa": null, "mean_coordination": 2.471, "mean_bond_length_angstrom": 2.561, "formation_energy_ev_per_atom": -0.064, "refractive_index": 3.677, "tauc_gap_ev": 0.841, "bulk_modulus_gpa": null, "shear_modulus_gpa": null, "hse06_gap_between_levels_at_gamma_ev": 0.891, "failures": ["It gave no response to a field. The electrons didn't reach self-consistency."], "structure_from_the_learned_potential": {"cubic_cell_side_angstrom": 14.841, "positions_angstrom": {"As": [[11.023, 7.611, 4.487], [3.31, 8.376, 10.087], [12.656, 0.063, 14.522], [2.378, 1.274, 1.349], [8.887, 13.445, 10.715], [12.746, 1.717, 12.668], [8.511, 12.548, 7.165], [10.97, 13.475, 9.331], [4.718, 1.359, 0.446], [4.206, 8.741, 5.817], [10.929, 13.801, 13.196], [14.668, 7.12, 13.583], [13.465, 4.798, 6.567], [6.264, 4.606, 1.986], [11.172, 7.116, 12.97], [8.578, 3.694, 1.796]], "S": [[10.881, 11.781, 14.291], [10.967, 4.217, 4.461], [7.466, 12.588, 14.206], [9.134, 11.235, 11.267], [3.114, 6.267, 2.361], [6.844, 7.321, 11.065], [9.688, 6.977, 6.247], [9.329, 5.651, 13.143], [6.585, 6.918, 7.554], [5.159, 4.597, 9.305], [8.67, 3.507, 6.665], [8.701, 5.031, 9.709], [8.171, 2.152, 3.45], [1.539, 8.35, 0.057], [8.275, 9.426, 14.056], [3.143, 2.875, 2.767], [10.306, 7.937, 11.016], [11.657, 4.752, 7.95], [1.36, 4.697, 0.114], [7.409, 13.319, 8.991]], "Si": [[2.504, 6.525, 0.325], [6.813, 5.95, 9.436], [9.009, 11.321, 13.397], [9.615, 2.618, 4.945], [1.859, 4.492, 2.226], [10.235, 4.933, 6.369], [4.813, 5.707, 7.501], [6.653, 10.671, 14.777], [8.807, 6.478, 11.304]], "Te": [[13.156, 6.671, 1.005], [13.28, 1.609, 6.418], [7.773, 10.037, 7.123], [10.748, 1.216, 8.967], [5.059, 10.602, 7.416], [13.554, 11.515, 7.021], [6.831, 3.073, 12.606], [11.144, 1.271, 1.409], [5.586, 11.222, 11.124], [5.876, 10.396, 2.232], [2.803, 7.294, 7.683], [8.912, 13.349, 3.478], [2.184, 12.915, 6.605], [10.369, 2.035, 11.574], [12.874, 5.285, 12.033], [4.36, 6.321, 13.407], [1.551, 10.301, 9.752], [0.76, 7.43, 4.381], [6.513, 6.594, 0.348], [4.807, 1.64, 6.115], [0.763, 12.605, 14.187], [2.148, 9.876, 4.691], [5.659, 14.392, 2.124], [14.716, 1.394, 4.064], [8.781, 10.544, 3.113], [12.702, 13.289, 11.317], [3.152, 12.12, 0.547], [6.914, 13.674, 5.359], [4.331, 14.305, 7.748], [4.141, 0.303, 12.886], [1.849, 6.58, 11.287], [14.692, 13.308, 4.236], [3.248, 12.431, 10.488], [10.907, 0.466, 5.442], [13.512, 9.231, 12.539], [14.169, 10.677, 1.585], [12.145, 10.091, 8.895], [0.289, 4.99, 8.61], [14.701, 2.758, 10.147], [9.167, 7.445, 2.488], [8.42, 1.85, 14.712], [13.929, 8.172, 9.918], [2.98, 14.026, 2.942], [2.61, 3.043, 7.147], [11.866, 9.032, 1.265], [14.594, 4.424, 3.522], [0.211, 13.508, 8.52], [12.613, 12.789, 2.443], [4.53, 10.1, 13.457], [4.12, 3.401, 12.91], [7.104, 6.065, 4.004], [2.164, 1.277, 9.377], [12.328, 3.675, 14.343], [1.391, 0.276, 12.833], [10.942, 10.152, 5.073], [13.738, 7.562, 6.454], [4.487, 4.839, 5.223]]}}, "structure_relaxed_by_dft": {"cubic_cell_side_angstrom": 14.94, "positions_angstrom": {"As": [[11.277, 7.526, 4.331], [3.492, 8.4, 9.552], [12.892, 0.147, 14.555], [2.298, 1.11, 1.327], [8.879, 13.73, 10.916], [12.968, 1.788, 12.653], [8.347, 12.735, 7.505], [10.897, 13.623, 9.466], [4.719, 1.286, 0.56], [4.366, 8.616, 5.539], [10.968, 14.144, 13.348], [0.004, 7.242, 13.638], [13.616, 4.918, 6.629], [6.396, 4.648, 2.007], [11.268, 7.291, 12.866], [8.617, 3.535, 1.753]], "S": [[10.684, 12.153, 14.495], [11.088, 4.213, 4.475], [7.223, 12.748, 14.294], [8.932, 11.486, 11.41], [3.288, 6.132, 2.318], [6.915, 7.39, 11.004], [9.838, 7.117, 6.066], [9.434, 5.929, 13.203], [6.781, 6.831, 7.494], [5.261, 4.597, 9.308], [8.765, 3.67, 6.702], [8.784, 5.005, 9.837], [8.222, 2.145, 3.526], [1.646, 8.217, 0.112], [8.26, 9.649, 14.216], [3.058, 2.745, 2.753], [10.369, 8.061, 10.886], [11.761, 4.97, 7.94], [1.514, 4.604, 0.032], [7.354, 13.818, 9.263]], "Si": [[2.687, 6.398, 0.28], [6.918, 5.946, 9.429], [8.858, 11.585, 13.533], [9.674, 2.692, 5.016], [1.916, 4.451, 2.156], [10.355, 5.058, 6.332], [5.093, 5.495, 7.369], [6.577, 10.798, 0.015], [8.894, 6.6, 11.281]], "Te": [[13.202, 6.866, 0.739], [13.367, 1.723, 6.54], [7.531, 10.245, 7.786], [10.82, 1.285, 9.077], [4.876, 10.615, 7.152], [13.496, 11.861, 7.053], [7.122, 2.976, 12.747], [11.605, 1.151, 1.661], [4.692, 11.413, 11.394], [6.016, 10.432, 2.388], [3.008, 6.989, 7.261], [9.066, 13.289, 3.922], [1.995, 13.153, 6.852], [10.534, 2.14, 11.67], [12.957, 5.469, 11.885], [4.572, 6.284, 13.454], [1.67, 10.15, 8.704], [0.831, 7.446, 4.266], [6.654, 6.643, 0.377], [4.897, 1.415, 6.598], [0.389, 12.047, 0.196], [2.327, 9.871, 4.541], [5.666, 14.48, 2.263], [14.752, 1.528, 4.163], [8.812, 10.456, 3.274], [12.599, 13.317, 11.466], [2.981, 12.065, 0.944], [6.856, 13.674, 5.573], [4.2, 14.122, 8.234], [4.457, 0.224, 12.976], [2.105, 6.856, 11.141], [14.506, 13.621, 4.055], [2.098, 12.23, 10.921], [10.938, 0.555, 5.608], [13.867, 9.441, 12.61], [13.904, 10.695, 2.319], [12.414, 10.276, 9.009], [0.303, 5.152, 8.698], [14.792, 2.902, 10.233], [9.312, 7.492, 2.38], [7.942, 1.574, 0.053], [14.466, 8.505, 9.995], [2.937, 14.159, 3.055], [2.587, 2.837, 7.304], [12.146, 9.406, 0.626], [14.74, 4.578, 3.442], [0.012, 13.827, 8.654], [12.233, 13.457, 2.355], [4.422, 10.047, 13.793], [4.4, 3.291, 12.98], [7.387, 6.041, 3.971], [2.15, 1.298, 9.642], [12.682, 3.895, 14.168], [1.781, 14.669, 12.749], [11.489, 10.094, 4.648], [13.924, 7.644, 6.346], [5.004, 4.262, 5.247]]}}, "structure_as_vasp_had_left_it": {"cubic_cell_side_angstrom": 14.902, "positions_angstrom": {"As": [[11.179, 7.65, 4.422], [3.501, 8.433, 9.487], [12.836, 0.072, 14.467], [2.284, 0.996, 1.45], [8.814, 13.617, 10.809], [12.924, 1.771, 12.606], [8.39, 12.744, 7.352], [10.847, 13.567, 9.372], [4.634, 1.318, 0.569], [4.37, 8.628, 5.466], [10.874, 14.065, 13.274], [0.009, 7.172, 13.628], [13.591, 4.965, 6.674], [6.406, 4.6, 2.029], [11.229, 7.313, 12.893], [8.639, 3.519, 1.749]], "S": [[10.59, 12.064, 14.387], [11.084, 4.237, 4.517], [7.132, 12.669, 14.078], [8.922, 11.374, 11.275], [3.361, 6.041, 2.361], [6.872, 7.417, 11.014], [9.772, 7.102, 6.144], [9.401, 5.934, 13.203], [6.73, 6.858, 7.503], [5.206, 4.636, 9.317], [8.762, 3.646, 6.73], [8.733, 5.039, 9.839], [8.239, 2.155, 3.539], [1.668, 8.091, 0.188], [8.166, 9.572, 14.097], [3.044, 2.623, 2.902], [10.316, 8.088, 10.912], [11.738, 4.996, 7.989], [1.549, 4.463, 0.147], [7.296, 13.65, 9.151]], "Si": [[2.705, 6.271, 0.337], [6.868, 5.978, 9.439], [8.79, 11.493, 13.392], [9.68, 2.702, 5.033], [1.98, 4.371, 2.269], [10.335, 5.056, 6.377], [5.045, 5.526, 7.377], [6.48, 10.741, 14.779], [8.849, 6.623, 11.292]], "Te": [[13.157, 6.796, 0.771], [13.336, 1.706, 6.609], [7.712, 10.194, 7.449], [10.741, 1.278, 9.033], [4.994, 10.608, 7.053], [13.44, 11.804, 7.086], [7.099, 2.911, 12.685], [11.618, 1.001, 1.695], [4.753, 11.301, 11.197], [5.854, 10.497, 2.242], [2.962, 7.014, 7.191], [9.058, 13.322, 3.831], [1.901, 13.224, 6.794], [10.486, 2.132, 11.634], [12.903, 5.493, 11.867], [4.56, 6.199, 13.431], [1.724, 10.214, 8.545], [0.774, 7.519, 4.23], [6.633, 6.603, 0.403], [4.865, 1.437, 6.602], [0.506, 12.383, 0.031], [2.339, 9.969, 4.582], [5.755, 14.523, 2.209], [14.748, 1.436, 4.247], [8.72, 10.503, 3.204], [12.537, 13.269, 11.391], [3.128, 11.944, 0.751], [6.842, 13.752, 5.488], [4.131, 14.091, 8.215], [4.322, 0.137, 12.997], [2.133, 6.946, 11.141], [14.505, 13.555, 4.074], [2.11, 12.068, 10.712], [10.924, 0.542, 5.597], [13.876, 9.422, 12.667], [14.432, 10.64, 2.073], [12.291, 10.189, 8.994], [0.341, 5.217, 8.728], [14.75, 2.968, 10.275], [9.246, 7.527, 2.422], [7.911, 1.549, 0.072], [14.345, 8.488, 10.048], [3.096, 13.958, 3.05], [2.533, 2.837, 7.306], [12.276, 9.402, 0.905], [14.816, 4.613, 3.612], [14.89, 13.793, 8.718], [12.227, 13.296, 2.38], [4.326, 9.955, 13.582], [4.377, 3.208, 12.879], [7.356, 6.014, 4.007], [2.112, 1.307, 9.659], [12.621, 3.875, 14.133], [1.615, 14.744, 12.744], [11.144, 10.215, 4.86], [13.861, 7.704, 6.346], [4.979, 4.26, 5.265]]}}, "notes_on_the_results": {"why_null": "Values of youngs_modulus_gpa, bulk_modulus_gpa and shear_modulus_gpa that aren't known to be sound are left out."}, "run_times": ["melt and quench on a learned NEP in LAMMPS, and an anneal on PET-MAD-S 1.6, 6 runs (98 to 102 atoms): 659 to 704 s each on 4 vCPUs (Intel Xeon).", "r²SCAN+rVV10 relaxation in our DFT code, 6 runs (98 to 102 atoms): 81 to 413 s each on 8 vCPUs (AMD EPYC).", "r²SCAN optical spectrum and HSE06 levels in our DFT code, 6 runs (98 to 102 atoms): 97 to 169 s each on 16 vCPUs (AMD EPYC, Intel Xeon)."]}